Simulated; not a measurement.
{"formula": "KYCuBr6", "space_group": "C2", "property": "refractive index and optical absorption", "method": {"name": "r²SCAN+rVV10 by independent particles, moved to HSE06's gap, without excitons, local fields, phonons or spin–orbit coupling", "program": "dft", "known_error": "We have no test on magnets, and in our tests on 54 other crystals with direct gaps over 1.2 eV, it missed the refractive index measured below the gap by 3% on average."}, "notes": ["The onsets share the error of HSE06's gap. In our tests on 44 magnetic insulators of 3d metals, HSE06 missed the measured gap, mostly an edge of absorption, by 0.7 eV on average, and was usually too wide.", "The remaining notes are on the crystal's structure and ground state.", "Without a U, the gap in r²SCAN+rVV10 of a compound with moments on an open d shell can be several times too narrow.", "r²SCAN+rVV10 can choose the wrong magnetic order, or give one to a crystal that really has none."], "caution": "Some of these results are doubtful; see the notes after them.", "values": {"refractive_index_at_long_wavelengths": 1.86, "electronic_permittivity": 3.44, "refractive_index_at_589_nm": 1.98, "refractive_index_at_589_nm_by_polarisation": {"at 41° from c": 1.83, "at 47° from a": 1.99, "along b": 2.1}, "birefringence_at_long_wavelengths": 0.163, "birefringence_at_589_nm": 0.276, "abbe_number": null, "onset_of_direct_absorption_at_1_per_μm_eV": 2.32, "onset_above_band_gap_eV": 0.08, "onset_of_direct_absorption_at_10_per_μm_eV": 2.91, "direct_absorption_at_589_nm_per_μm": 0, "efficiency_of_an_ideal_solar_cell_0.5_μm_thick_by_direct_absorption_percent": 14.0}, "structure": {"cell": {"a": 7.339, "b": 11.4, "c": 7.031, "beta": 95.99}, "sites": [["K", "2a", 0, 0, 0], ["Y", "2b", 0, 0.6605, 0.5], ["Cu", "2b", 0, 0.3112, 0.5], ["Br", "4c", 0.1216, 0.4629, 0.7239], ["Br", "4c", 0.1781, 0.1616, 0.6891], ["Br", "4c", 0.1924, 0.7966, 0.7654]], "relaxed_in": "r²SCAN+rVV10", "starting_structure": "a calculated one from the Alexandria database"}, "ground_state": {"method": "r²SCAN+rVV10", "program": "dft", "energy_above_hull_meV_per_atom": 56, "magnetic_order": "antiferromagnetic", "kind_of_order_is_decided_in_this_method": false}, "notes_on_the_results": {"notes": ["Every transition is moved up by 1.29 eV, which makes the least direct gap 2.32 eV, as in HSE06. The band gap in HSE06 is 2.24 eV, and without phonons nothing is absorbed between the two.", "The transition across r²SCAN+rVV10's least direct gap is forbidden or nearly so: its Kane energy 2|p|²/m is under 0.01 eV. No transition at that point up to 3.0 eV higher has a mean Kane energy of 1 eV.", "The polarisations' onsets lie close together: their spread, from where one reaches 1 per μm to where all do, is 0.03 eV.", "Up to 9 eV, the mean ε₂, smoothed by 0.1 eV, has peaks of 1.4 at 3.0 eV, 1.7 at 5.0 eV, 3.0 at 6.7 eV and 5.6 at 8.5 eV.", "The mean index rises by 0.0788 from 656 to 486 nm, for an Abbe number of 12.4, which doesn't count, since the crystal absorbs at or near those wavelengths.", "Sunlight (AM1.5G) offers 9.9 mA/cm² above the band gap of 2.24 eV, of which a film 500 nm thick on a mirror, with no reflection at its front, absorbs 7.9 by direct transitions. With only the radiative loss of a perfect absorber with that gap, a film's efficiency would be 14.0%. That is as uncertain as the absorption near the edge.", "The shift exceeds the gap that it corrects, so the strength of the absorption near the edge is uncertain. Where that absorption is strong, the index is uncertain too, even at long wavelengths. In a magnet one shift for all transitions is crude, and those within an ion's own shell, which colour many such crystals, are missing.", "The remaining notes are on the crystal's structure and ground state.", "The magnetic order is undecided, since the lowest states are too close to rank with confidence.", "The gap depends on the order: in r²SCAN+rVV10 and on the same k-points, another state, with a net moment of 1.0 μB per formula unit, has a gap that is 0.13 eV narrower."]}, "run_times": {"this_property": ["HSE06 single point with band energies (18 atoms, 12 k-points, bands at 6 k-points, spin-polarised): 1.7 min on 16 vCPUs (Intel Xeon).", "r²SCAN+rVV10 single point with independent-particle optics (18 atoms, 64 k-points, 32-point k-mesh for the optics, 192 bands, k·p interpolation between the k-points, spin-polarised): 2.9 min on 16 vCPUs (Intel Xeon).", "r²SCAN+rVV10 single point with independent-particle optics (18 atoms, 64 k-points, 1 k-point for the optics, 40 empty bands, spin-polarised): 63 s on 16 vCPUs (AMD EPYC).", "Together these used 90 vCPU-minutes."]}}